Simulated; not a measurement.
{"formula": "Sr2Ag4SnBi3", "space_group": "P-4m2", "property": "Mössbauer parameters", "of": {"nucleus": "119Sn"}, "method": {"name": "r²SCAN+rVV10", "program": "dft", "known_error": "In our tests its isomer shifts missed 27 measured ones by 0.12 mm/s on average, and its splittings were typically a quarter off, and too large for tin(II)."}, "notes": ["The parameters are for atoms at rest. Velocities are for the γ ray of 23.87 keV. The splitting has the sign of eQVzz, for the excited level's tabulated quadrupole moment Q of −132 mb (Stone, IAEA, INDC(NDS)-0833, 2021).", "The isomer shift is against CaSnO₃ or SnO₂, from the density at the nucleus by a straight line that is fitted to the measured shifts of 27 sites. How well it ranks similar crystals hasn't been tested.", "Spin–orbit coupling is left out, which can move the gradients at and beside Sn and Bi. In our tests it moved some heavy elements' by next to nothing, and Bi's in Bi₂Se₃ by over half."], "structure": {"cell": {"a": 4.687, "c": 12.326}, "sites": [["Sr", "2g", 0, 0.5, 0.2423], ["Ag", "1a", 0, 0, 0], ["Ag", "1b", 0.5, 0.5, 0], ["Ag", "2g", 0, 0.5, 0.6382], ["Sn", "1c", 0.5, 0.5, 0.5], ["Bi", "1d", 0, 0, 0.5], ["Bi", "2g", 0, 0.5, 0.8622]], "relaxed_in": "r²SCAN+rVV10", "starting_structure": "a calculated one from the Alexandria database"}, "values": {"sites": {"Sn": {"isomer_shift_mm_per_s": 2.38, "quadrupole_splitting_mm_per_s": 1.48, "Vzz_1e21_V_per_m2": -17.9, "asymmetry": 0, "Vzz_axis": "along c"}}}, "ground_state": {"method": "r²SCAN+rVV10", "program": "dft", "energy_above_hull_meV_per_atom": 58, "magnetic_order": "none"}, "notes_on_the_results": {"notes": ["By Löwdin's projections, Sn's valence shell holds 1.62 s and 2.89 p electrons, of which the p orbital along the axis of Vzz holds 1.20 electrons, and the two across it 0.84 each on average. These counts move charge from anions to cations, so they compare only between sites with like neighbours, and to about 0.03 electron. In our tests such counts followed large changes of a gradient, but not always those of about 10%. In a few test crystals an s electron was worth about +3.6 mm/s of shift, and a p electron −0.4.", "The remaining notes are on the crystal's structure and ground state.", "Spin–orbit coupling takes the ground state's density of states at the Fermi level from 0.28 to 0.22 per eV per atom."]}, "run_times": {"this_property": ["r²SCAN+rVV10 single point with electric field gradients, 2 runs (10 atoms): 14 s (726 k-points) and 33 s (1,568 k-points) on 16 vCPUs (AMD EPYC).", "r²SCAN+rVV10 single point (10 atoms, 324 k-points): 52 s on 4 vCPUs (AMD EPYC).", "Together these used 16 vCPU-minutes."]}}